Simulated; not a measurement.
{"formula": "Np2O2Te", "space_group": "I4/mmm", "property": "band gap", "method": {"name": "HSE06, without phonons or spin–orbit coupling", "program": "dft", "known_error": "We have no test on such magnets, and in our tests on four magnetic dioxides of actinides HSE06 missed the measured gap by 0.3 eV on average."}, "notes": ["Whether the gap is direct is judged in the zone of the magnetic cell, which is twice as large as the crystal's primitive cell and folds its bands.", "Spin–orbit coupling, which is left out, splits a partly filled f shell, and may change this gap markedly.", "The remaining notes are on the crystal's structure and ground state.", "A partly filled 5f shell has several states in r²SCAN, and a calculation can end in one that is up to 0.1 eV per atom above the lowest, with another gap and another ranking of the magnetic orders.", "The ground state's moments on neptunium are the spins alone, without the orbital moments that spin–orbit coupling brings. The real moments on neptunium, and their order, may be quite different, or they may vanish.", "r²SCAN puts the filled 5f levels of neptunium too high and the empty ones too low, so the real gap may be much wider than r²SCAN's, as it was by 1.5 to 2 eV in our tests of three dioxides.", "r²SCAN can choose the wrong magnetic order, or give one to a crystal that really has none."], "caution": "The crystal's structure or ground state is in some doubt; see the notes after the results.", "values": {"band_gap_eV": 2.09, "gap_type": "indirect", "least_direct_gap_eV": 2.26, "band_gap_with_spin_orbit_eV": null}, "structure": {"cell": {"a": 4.016, "c": 12.9}, "sites": [["Np", "4e", 0, 0, 0.3444], ["O", "4d", 0, 0.5, 0.25], ["Te", "2a", 0, 0, 0]], "relaxed_in": "r²SCAN", "starting_structure": "a calculated one from the Alexandria database"}, "ground_state": {"method": "r²SCAN", "program": "dft", "energy_above_hull_meV_per_atom": 0, "band_gap_eV": 1.23, "band_gap_with_spin_orbit_eV": 1.0, "magnetic_order": "antiferromagnetic"}, "notes_on_the_results": {"notes": ["HSE06 with spin–orbit coupling isn't set up here for magnets. The change that the coupling makes in r²SCAN would leave a gap of 1.86 eV, but what it does to this partly filled shell there needn't hold in HSE06.", "The remaining notes are on the crystal's structure and ground state.", "In its magnetic order, a distortion strains the crystal by up to 0.8% and shifts atoms by up to 0.04 Å, which is averaged out in the structure that is given."]}, "run_times": {"this_property": ["HSE06 single point with band energies (10 atoms, 36 k-points, bands at 9 k-points, spin-polarised): 8.8 min on 16 vCPUs (Intel Xeon).", "PBEsol+U single point, 2 runs (10 atoms, 16 k-points, spin-polarised): 24 to 66 s each on 4 vCPUs (Intel Xeon).", "PBEsol+U search for the lowest filling of the orbitals (10 atoms, 16 k-points, spin-polarised, light settings): 4.0 min on 4 vCPUs (Intel Xeon).", "HSE06 single point with band energies, with its SCF unconverged, 2 runs (10 atoms, 36 k-points, bands at 9 k-points, spin-polarised): 3.4 min each on 16 vCPUs (Intel Xeon).", "Together these used 4.5 vCPU-hours."]}}